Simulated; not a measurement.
{"formula": "Sn2Se3S", "space_group": "Pmn2_1", "property": "one free layer's structure and bands, and the energy to peel it off the crystal", "method": {"name": "r²SCAN+rVV10, with HSE06 for the gap that is marked so", "program": "dft", "known_error": "In our tests its exfoliation energies lay within the wide scatter of measurements for three crystals and 35% under the one measurement for a fourth, the gaps of 11 monolayers were on average a fifth narrower than tunnelling spectra give on a substrate (which itself narrows them), and the ionisation energies of three dichalcogenides were within 0.15 eV of the usual values on a substrate, so that with the narrow gaps their affinities came out 0.4 to 0.6 eV too large, while wide-gap BN's ionisation energy was 1.5 eV too small. Those tests were all without HSE06."}, "notes": ["X lies along the layer's a, and Y along its b.", "The layer is polar, so its ionisation energies and affinities are for its lower face and then its upper one, by the heights in its structure.", "The layer's other figures leave out spin–orbit coupling.", "The shortest contact between the crystal's layers is Se–Se.", "The layer was relaxed with about 14 Å of vacuum between its images, keeping its symmetry, and wasn't tested for distortions or unstable vibrations. Its cell is converged to about 0.3% by its stress, with any steps made between relaxations in fixed cells.", "The space group and the ground state are the bulk crystal's, as are the sizes of the errors in the later notes, though their warnings about the method hold for the layer too."], "caution": "Some of these results are doubtful; see the notes after them.", "structure": {"free_layer": {"layer_group_in_its_standard_setting": "pm11", "cell": {"a": 3.778, "b": 6.536, "gamma": 90.0}, "columns": ["element", "x", "y", "height_Å"], "atoms": [["Sn", 0.5, 0.5856, -0.002], ["Sn", 0.0, 0.0818, 0.0], ["Se", 0.5, 0.9175, -1.592], ["Se", 0.0, 0.4164, -1.584], ["Se", 0.5, 0.2502, 1.592], ["S", 0.0, 0.751, 1.427]], "relaxed_in": "r²SCAN+rVV10"}, "bulk_crystal": {"cell": {"a": 3.785, "b": 6.55, "c": 12.393}, "sites": [["Sn", "2a", 0, 0.0819, 0], ["Sn", "2a", 0, 0.4143, 0.4991], ["Se", "2a", 0, 0.0816, 0.3717], ["Se", "2a", 0, 0.4158, 0.8719], ["Se", "2a", 0, 0.7491, 0.6283], ["S", "2a", 0, 0.7506, 0.1151]], "relaxed_in": "r²SCAN+rVV10", "starting_structure": "a calculated one from the Open Quantum Materials Database"}}, "values": {"exfoliation_energy_meV_per_Å2": 16.6, "exfoliation_energy_meV_per_atom": 68, "layer_band_gap_eV": 1.14, "layer_gap_is_direct": false, "layer_least_direct_gap_eV": 1.26, "layer_valence_top_at": "a point 0.5 of the way from Γ to Y", "layer_conduction_bottom_at": "S", "layer_band_gap_hse06_eV": 1.53, "layer_band_gap_with_spin_orbit_eV": 1.11, "layer_ionisation_energy_eV": [6.35, 6.47], "layer_electron_affinity_eV": [5.21, 5.33], "layer_step_in_vacuum_level_eV": 0.13, "layer_magnetic_order": "none", "layer_thickness_between_outermost_nuclei_Å": 3.18, "layer_strain_when_freed_percent": -0.2, "layer_spacing_in_the_crystal_Å": 6.2, "shortest_contact_between_layers_Å": 3.73}, "ground_state": {"method": "r²SCAN+rVV10", "program": "dft", "energy_above_hull_meV_per_atom": 7, "magnetic_order": "none"}, "notes_on_the_results": {"notes": ["Where the edges lie is less sure than the gap, since other valleys may come close.", "In HSE06, by the DFT code, at the same positions and without spin–orbit coupling or a dipole correction, the layer's gap is 1.53 eV, indirect by 0.13 eV. The crystal's gap in HSE06 is 1.24 eV.", "In the DFT code's r²SCAN+rVV10, with no dipole correction, the layer's gap is 1.11 eV with spin–orbit coupling and 1.14 eV without.", "The remaining notes are on the crystal's structure and ground state.", "At its size, the gap in r²SCAN+rVV10 is typically 20 to 40% too narrow, by our tests, and can be under half the real one."]}, "run_times": {"this_property": ["r²SCAN+rVV10 single point, 4 runs: from 10 s (6 atoms, 24 k-points, cell with vacuum) to 25 s (12 atoms, 120 k-points) on 4 vCPUs (AMD EPYC), summing to 62 s.", "r²SCAN+rVV10 single point, 6 runs (12 atoms, 120 k-points): 10 to 19 s each on 16 vCPUs (AMD EPYC), summing to 83 s.", "r²SCAN+rVV10 relaxation in a fixed cell, 4 runs (6 atoms, 40 k-points, cell with vacuum, 4 steps): 9 to 11 s each on 16 vCPUs (AMD EPYC), summing to 41 s.", "r²SCAN+rVV10 single point with band energies, 2 runs (6 atoms, 24 k-points, bands at 69 k-points, cell with vacuum): 11 to 15 s each on 16 vCPUs (AMD EPYC).", "r²SCAN+rVV10 single point with band energies, 2 runs (6 atoms, 24 k-points, bands at 43 k-points, cell with vacuum): 22 to 23 s each on 4 vCPUs (AMD EPYC).", "HSE06 single point with band energies (6 atoms, 32 k-points, bands at 5 k-points, cell with vacuum): 21 s on 32 vCPUs (AMD EPYC).", "HSE06 single point with band energies (12 atoms, 48 k-points, bands at 2 k-points): 43 s on 16 vCPUs (AMD EPYC).", "r²SCAN+rVV10+SOC single point with band energies (6 atoms, 16 k-points, bands at 12 k-points, cell with vacuum): 17 s on 16 vCPUs (AMD EPYC).", "Together these used 74 vCPU-minutes."]}}